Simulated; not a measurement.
{"formula": "Ba2BiIrO6", "space_group": "P-1", "property": "phonon spectrum", "method": {"name": "harmonic phonons by finite displacements in r²SCAN", "program": "Our DFT code for the forces and phonopy 4.13 for the interpolation, with our own scripts for the force constants and sums", "known_error": "In our tests of r²SCAN, 11 of 136 crystals with a measured structure had an imaginary mode, and in 7 crystals whose lowest mode was at 20i to 73i cm⁻¹, VASP's lay within 9 cm⁻¹ of it."}, "notes": ["The force constants are from frozen waves at 8 distinct wavevectors, on a superlattice that is at least 11 Å across.", "The k-mesh stands for a supercell 43 Å across, and not the 48 or more that we aim at in a metal, to keep within our limits on one calculation's memory and time.", "The zone's boundary is listed only where a wave doubles the cell.", "The dispersion's lines are in the reciprocal axes of the conventional cell, and run from Γ up to the wave that doubles the primitive cell. A point with * is interpolated, which is least sure for the lowest branches, and can make a real mode imaginary. Without the LO–TO splitting, its longitudinal modes may be too low at ζ = 0, and any interpolated point is less sure.", "A negative frequency is an imaginary one.", "Wavevectors q are in the reciprocal axes of the conventional cell.", "The vibrations are calculated without spin–orbit coupling, which can shift them with such heavy atoms.", "The remaining notes are on the crystal's structure and ground state.", "The crystal's structure is within 0.1 Å of space group R-3.", "The magnetic orders were compared without spin–orbit coupling, which is strong on Ir, and can change which is lowest.", "r²SCAN can choose the wrong magnetic order, or give one to a crystal that really has none."], "caution": "Some of these results are doubtful; see the notes after them.", "structure": {"cell": {"a": 5.953, "b": 5.959, "c": 5.962, "alpha": 60.95, "beta": 60.95, "gamma": 60.96}, "sites": [["Ba", "2i", 0.2514, 0.2514, 0.2515], ["Bi", "1a", 0, 0, 0], ["Ir", "1h", 0.5, 0.5, 0.5], ["O", "2i", 0.2287, 0.3105, 0.7301], ["O", "2i", 0.265, 0.7761, 0.687], ["O", "2i", 0.3132, 0.7272, 0.2241]], "relaxed_in": "r²SCAN", "starting_structure": "a calculated one from the Materials Project"}, "values": {"has_imaginary_modes": true, "most_imaginary_frequency_cm-1": -468, "most_imaginary_at": "q = (1/2, 1/2, 1/2)", "highest_frequency_cm-1": 691, "optical_frequencies_at_gamma_cm-1": [55, 63, 95, 98, 106, 106, 107, 109, 121, 125, 126, 145, 228, 234, 254, 277, 283, 304, 307, 311, 321, 397, 397, 412, 420, 425, 691], "frequencies_at_zone_boundary_cm-1": {"q = (1/2, 1/2, 1/2)": [-468, -208, 61, 65, 68, 85, 86, 87, 122, 126, 128, 131, 132, 144, 152, 156, 174, 234, 253, 256, 295, 298, 310, 323, 326, 339, 475, 541, 545, 670], "q = (0, 1/2, 1/2)": [-396, 56, 60, 63, 70, 79, 84, 90, 91, 96, 107, 112, 129, 138, 149, 185, 237, 256, 261, 267, 284, 296, 313, 356, 360, 399, 406, 422, 475, 615], "q = (0, 0, 1/2)": [-391, -100, 40, 65, 70, 74, 83, 91, 100, 114, 116, 126, 131, 150, 155, 163, 216, 228, 244, 259, 274, 283, 301, 305, 342, 361, 486, 535, 543, 674], "q = (0, 1/2, 0)": [-322, -141, 40, 67, 72, 72, 83, 92, 102, 114, 116, 125, 131, 149, 157, 161, 203, 213, 251, 261, 278, 283, 300, 311, 343, 360, 487, 535, 545, 673], "q = (1/2, 0, 1/2)": [-285, 56, 60, 62, 70, 81, 84, 89, 93, 96, 106, 112, 132, 137, 149, 186, 243, 252, 259, 259, 300, 300, 313, 351, 361, 399, 408, 422, 495, 612], "q = (1/2, 1/2, 0)": [-254, 59, 61, 63, 70, 79, 84, 88, 90, 93, 112, 116, 131, 137, 152, 182, 244, 254, 259, 268, 299, 304, 316, 351, 361, 400, 410, 419, 506, 611], "q = (1/2, 0, 0)": [-108, 36, 44, 68, 71, 83, 84, 91, 104, 114, 116, 131, 131, 149, 160, 204, 216, 249, 254, 257, 273, 286, 302, 304, 349, 359, 499, 534, 546, 674]}, "dispersion_cm-1": {"(ζ, 0, 0)": {"ζ = 0": [0, 0, 0, 55, 63, 95, 98, 106, 107, 107, 109, 121, 125, 126, 145, 228, 234, 254, 277, 283, 304, 307, 311, 321, 397, 397, 412, 420, 425, 691], "ζ = 1/4*": [25, 40, 48, 71, 74, 82, 86, 88, 96, 103, 109, 109, 120, 149, 159, 226, 238, 253, 271, 274, 284, 298, 303, 314, 335, 348, 455, 500, 506, 684], "ζ = 1/2": [-108, 36, 44, 68, 71, 83, 84, 91, 104, 114, 116, 131, 131, 149, 160, 204, 216, 249, 254, 257, 273, 286, 302, 304, 349, 359, 499, 534, 546, 674]}, "(0, ζ, 0)": {"ζ = 0": [0, 0, 0, 55, 63, 95, 98, 106, 107, 107, 109, 121, 125, 126, 145, 228, 234, 254, 277, 283, 304, 307, 311, 321, 397, 397, 412, 420, 425, 691], "ζ = 1/4*": [-173, -38, 33, 38, 71, 77, 84, 89, 94, 99, 103, 110, 116, 147, 157, 198, 223, 241, 256, 263, 281, 293, 307, 318, 327, 341, 444, 509, 516, 683], "ζ = 1/2": [-322, -141, 40, 67, 72, 72, 83, 92, 102, 114, 116, 125, 131, 149, 157, 161, 203, 213, 251, 261, 278, 283, 300, 311, 343, 360, 487, 535, 545, 673]}, "(0, 0, ζ)": {"ζ = 0": [0, 0, 0, 55, 63, 95, 98, 106, 107, 107, 109, 121, 125, 126, 145, 228, 234, 254, 277, 283, 304, 307, 311, 321, 397, 397, 412, 420, 425, 691], "ζ = 1/4*": [-237, 29, 36, 62, 71, 78, 84, 90, 94, 98, 103, 109, 119, 147, 159, 192, 225, 241, 259, 276, 284, 291, 300, 313, 335, 343, 457, 501, 512, 680], "ζ = 1/2": [-391, -100, 40, 65, 70, 74, 83, 91, 100, 114, 116, 126, 131, 150, 155, 163, 216, 228, 244, 259, 274, 283, 301, 305, 342, 361, 486, 535, 543, 674]}}, "density_of_states": {"bin_width_cm-1": 40, "percent_of_modes": [1, 13, 18, 12, 4, 4, 11, 11, 6, 2, 3, 2, 2, 3, 0, 0, 3, 0], "percent_imaginary": 5.2}, "mean_frequency_cm-1": null, "zero_point_energy_meV_per_atom": null, "vibrational_entropy_J_per_K_mol_atoms": null, "isochoric_heat_capacity_J_per_K_mol_atoms": null}, "ground_state": {"method": "r²SCAN", "program": "our DFT code", "energy_above_hull_meV_per_atom": 20, "magnetic_order": "antiferromagnetic"}, "notes_on_the_results": {"notes": ["With so small a gap the electrons are smeared by 0.15 eV, as a metal's are, which can put some of them across it.", "The band gap in r²SCAN is too small for Born charges, so the LO–TO splitting is left out near Γ, and the top of each band of modes may be too low. So may the highest frequency, and any gap between the bands may be too wide or not be real.", "There are imaginary modes at 7 of the 8 wavevectors that were calculated. The lowest calculated mode is 468i cm⁻¹ at q = (1/2, 1/2, 1/2). It has 95% of its kinetic energy on O. O moves furthest. So the crystal, as calculated, would distort at 0 K.", "The sums over the modes don't count as values, since they need every mode to be real. With every imaginary mode, which is 5.2% of all, taken as a real one of the same size, the sums over the zone give a mean frequency of 228 cm⁻¹, a zero-point energy of 42.4 meV per atom, and at 298 K an entropy of 30.3 and a heat capacity of 22.0 J/(K·mol of atoms). The lowest gap in the spectrum runs from 577 to 611 cm⁻¹.", "In a magnet with a gap, an imaginary mode of over half the spectrum's highest frequency may mean that the electrons' calculated state is itself unstable, or nearly so, to another order of charges or orbitals. Its size may then be far off, and it needn't show that the real crystal distorts.", "The forces are those of its calculated antiferromagnetic order at 0 K.", "The remaining notes are on the crystal's structure and ground state.", "Without a U, the gap in r²SCAN of a compound with moments on an open d shell can be several times too narrow."]}, "run_times": {"this_property": ["Our DFT code, r²SCAN single point, 151 runs (spin-polarised): from 76 s (20 atoms, 240 k-points) to 8.7 min (40 atoms, 120 k-points) on 16 vCPUs (AMD EPYC), summing to 12 h.", "phonopy, phonon spectrum and thermal properties from given force constants (10 atoms): 2 s on 4 vCPUs (Intel Xeon).", "phonopy, phonon density of states from given force constants (10 atoms): 1 s on 4 vCPUs (Intel Xeon).", "phonopy, phonon dispersion from given force constants (10 atoms): 1 s on 4 vCPUs (Intel Xeon).", "Together these used 190 vCPU-hours."]}}